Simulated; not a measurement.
{"formula": "Ba2Au2Sn", "space_group": "C2/c", "property": "optical response and colour of a metal", "method": {"name": "r²SCAN", "program": "dft", "known_error": "In our tests on 21 metals, its reflectance near 633 nm missed the measured one by 4 percentage points in the median, but by 19 to 28 in copper, TiN and AuAl₂, and in an earlier test by 38 in VN."}, "notes": ["The spectrum is that of independent particles, without local fields or spin–orbit coupling. The free electrons' damping isn't calculated, but taken as 0.1 eV. The transitions between bands are smeared by 0.1 eV, and their lifetimes, which would smooth peaks and dips, are left out.", "A reflectance is a flat surface's at normal incidence, and the colour is that of its mirror reflection in daylight. They and ε are means over polarisations. The film is free-standing and has that mean ε, and the sunlight is AM1.5G. The sphere is far smaller than the wavelength, and a value for a range is a mean over photon energy.", "r²SCAN puts the filled d bands of Au too high, so any transitions from them begin too low, in a true metal by some tenths of an eV.", "The lowest plasmon is taken as the first energy at which ε₁ rises through zero with an ε₂ under 2, or under 5 if that zero is sharp. The strongest peak of energy loss can lie far higher. Over 8 eV ε₁ often grazes zero, so the plasmon can be many eV wide, and another zero could have counted. Its energy hasn't been tested against measurement."], "structure": {"cell": {"a": 11.145, "b": 6.258, "c": 9.025, "beta": 105.9}, "sites": [["Ba", "8f", 0.1493, 0.1469, 0.1489], ["Au", "8f", 0.1387, 0.3693, 0.4876], ["Sn", "4e", 0, 0.6572, 0.25]], "relaxed_in": "r²SCAN", "starting_structure": "a calculated one from the Alexandria database"}, "values": {"unscreened_plasma_energy_of_free_electrons_eV": 1.86, "least_unscreened_plasma_energy_over_polarisations_eV": 1.27, "polarisation_of_plasmon_and_onset": "in the direction in which the crystal conducts best", "lowest_plasmon_eV": 9.13, "interband_onset_eV": null, "reflectance_percent": {"450 nm": 45, "550 nm": 51, "633 nm": 55, "650 nm": 55}, "permittivity_at_633_nm": {"ε1": -3.3, "ε2": 14}, "interband_ε2": {"0.5 eV": 51, "0.75 eV": 50, "1 eV": 34, "1.25 eV": 30, "1.5 eV": 23, "2 eV": 13, "3 eV": 6.2, "5 eV": 6.8}, "plasmonic_quality_−ε1/ε2_at_633_nm": 0.24, "colour_CIELAB": {"L*": 77, "a*": 2, "b*": 7, "C*": 7}, "sunlight_absorbed_by_an_opaque_piece_percent": 45, "daylight_through_a_10_nm_film_percent": 36, "width_of_hyperbolic_range_eV": 0.0, "absorption_of_a_small_sphere_in_water_um2_per_um3": {"400 to 700 nm": 27, "700 to 1350 nm": 5.8}, "mean_interband_ε2_from_800_to_2500_nm": 38}, "ground_state": {"method": "r²SCAN", "program": "dft", "energy_above_hull_meV_per_atom": 38, "magnetic_order": "none"}, "notes_on_the_results": {"notes": ["The free electrons' plasma energy is 1.86 eV (2.6 at 34° from c, 1.4 at 50° from a and 1.3 along b). The plasmon is given for light polarised in the direction in which the crystal conducts best. That polarisation's ε₁ first rises through zero at 0.28 eV, but with an ε₂ of 77 that is too damped to count as a plasmon. The lowest zero that is sharp, or has little loss, is the plasmon at 9.13 eV.", "Up to 8 eV, the mean ε₂ of the transitions between bands has a local peak of 62 at 0.6 eV. For light polarised in the direction in which the crystal conducts best, the ε₂ of the transitions between bands is already over 1 at 0.3 eV, the lowest energy that is looked at, so no onset is given. A clear window, in which it stays under 1 just above the plasmon, is looked for only where the plasmon lies under 5 eV.", "At 633 nm, by axis, ε is −9.8 + 10i at 6° from c, −0.32 + 17i nearly perpendicular to the bc plane and 0.24 + 14i along b. Depending on the polarisation, the reflectance runs from 47 to 67%, a contrast of 20 points.", "The absorption of a small sphere of it in water has no strong, clear peak between 0.5 and 5 eV, but rises to 62 μm² per μm³ by 5 eV. The sphere's plasmon needs ε₁ near −3.5 and a small ε₂.", "From 2.75 eV to 4.37 eV, ε₁ is negative for one polarisation and positive for another, and that is the widest of several such stretches. But to count as hyperbolic it has to be larger in size than ε₂ in both, and no such range is 0.05 eV wide. Within that stretch it comes nearest at 3.15 eV, where ε is −1.5 + 5.6i at 6° from a and 1.8 + 6.5i nearly perpendicular to the ab plane.", "The remaining notes are on the crystal's structure and ground state.", "Another structure of this formula, one from Alexandria in space group Immm, lies 9 meV per atom below the crystal."]}, "run_times": {"this_property": ["r²SCAN single point with independent-particle optics (10 atoms, 200 k-points, 100-point k-mesh for the optics, 175 bands, k·p interpolation between the k-points): 49 s on 16 vCPUs (AMD EPYC)."]}}